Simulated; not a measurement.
{"formula": "Ba7SrTi8O24", "space_group": "I4mm", "property": "Bader charges", "method": {"name": "r²SCAN, with Bader's analysis of the density", "program": "our DFT code", "known_error": "In our tests on over 100 crystals, our DFT code's and VASP's mean charges of an element differed by 0.01 e in the median, and by about 0.3 e at most, in perchlorates, where our DFT code's match a calculation with all the electrons."}, "notes": ["A Bader charge is not an oxidation state: in a salt it's usually smaller, and in an alloy it also counts how the atoms share the space.", "Our own script averages the atoms' charges, and gives any maximum of the density on a bond between two like atoms of a non-metal or metalloid to those atoms.", "The remaining notes are on the crystal's structure and ground state.", "The gap in r²SCAN is typically 20 to 30% too narrow, by our tests."], "values": {"mean_charges_e": {"Ba": 1.58, "Sr": 1.64, "Ti": 2.3, "O": -1.29}, "mean_basin_volumes_Å3": {"Ba": 20.4, "Sr": 16.0, "Ti": 7.0, "O": 12.5}}, "structure": {"cell": {"a": 7.928, "c": 16.353}, "sites": [["Ba", "2a", 0, 0, 0], ["Ba", "2a", 0, 0, 0.2486], ["Ba", "2a", 0, 0, 0.4981], ["Ba", "4b", 0, 0.5, 0.2488], ["Ba", "4b", 0, 0.5, 0.499], ["Sr", "2a", 0, 0, 0.7528], ["Ti", "8c", 0.2482, 0.2482, 0.6292], ["Ti", "8c", 0.2489, 0.2489, 0.8774], ["O", "8c", 0.2455, 0.2455, 0.7406], ["O", "8c", 0.2494, 0.2494, 0.9894], ["O", "8d", 0.2466, 0, 0.8671], ["O", "8d", 0.2481, 0, 0.6189], ["O", "8d", 0.251, 0, 0.1201], ["O", "8d", 0.2511, 0, 0.3679]], "relaxed_in": "r²SCAN", "starting_structure": "an ordered model of a disordered alloy, made by putting other elements into a structure from the Materials Project or the Crystallography Open Database and relaxing it with the learned potential PET-OMat"}, "ground_state": {"method": "r²SCAN", "program": "our DFT code", "energy_above_hull_meV_per_atom": 4, "magnetic_order": "none"}, "run_times": {"this_property": ["Our DFT code, r²SCAN single point with Bader charges (40 atoms, 75 k-points): 14 s on 16 vCPUs (AMD EPYC)."]}}